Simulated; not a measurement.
{"formula": "CoGe", "space_group": "Pnma", "property": "Bader charges", "method": {"name": "r²SCAN, with Bader's analysis of the density", "program": "our DFT code", "known_error": "In our tests on over 100 crystals, our DFT code's and VASP's mean charges of an element differed by 0.01 e in the median, and by about 0.3 e at most, in perchlorates, where our DFT code's match a calculation with all the electrons."}, "notes": ["A Bader charge is not an oxidation state: in a salt it's usually smaller, and in an alloy it also counts how the atoms share the space.", "Our own script averages the atoms' charges, and gives any maximum of the density on a bond between two like atoms of a non-metal or metalloid to those atoms.", "The remaining notes are on the crystal's structure and ground state.", "r²SCAN can choose the wrong magnetic order, or give one to a crystal that really has none."], "caution": "The crystal's structure or ground state is in some doubt; see the notes after the results.", "structure": {"cell": {"a": 5.471, "b": 3.121, "c": 6.116}, "sites": [["Co", "4c", 0.0026, 0.25, 0.1984], ["Ge", "4c", 0.1947, 0.25, 0.5659]], "relaxed_in": "r²SCAN", "starting_structure": "a calculated one from the Alexandria database"}, "values": {"mean_charges_e": {"Co": -0.05, "Ge": 0.05}, "mean_basin_volumes_Å3": {"Co": 11.7, "Ge": 14.4}}, "ground_state": {"method": "r²SCAN", "program": "our DFT code", "energy_above_hull_meV_per_atom": 0, "magnetic_order": "antiferromagnetic"}, "notes_on_the_results": {"notes": ["The remaining notes are on the crystal's structure and ground state.", "Calculated moments can open a gap as narrow as this crystal's in one that is really a metal, as r²SCAN's do in TaSe₂, though a real gap may also be wider."]}, "run_times": {"this_property": ["Our DFT code, r²SCAN single point with Bader charges (8 atoms, 360 k-points, spin-polarised): 80 s on 4 vCPUs (AMD EPYC)."]}}